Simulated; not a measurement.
{"formula": "V3Rh2Ir", "space_group": "Ima2", "property": "electric field gradients and quadrupole couplings", "method": {"name": "r²SCAN", "program": "dft", "known_error": "These runs use the DFT code's usual PAW data, as the ground state did."}, "notes": ["The gradients are for atoms at rest. Vzz is the tensor's principal value of largest size. A coupling is the size of eQVzz/h, for the isotope's tabulated quadrupole moment Q (Stone, IAEA, INDC(NDS)-0833, 2021). A site's number counts its element's sites in the structure's order.", "Spin–orbit coupling is left out, which can move the gradients at and beside Ir. In our tests it moved some heavy elements' by next to nothing, and Bi's in Bi₂Se₃ by over half.", "The gradients are those of the magnetic state, whose order, uneven filling of the orbitals or slight distortion can give a site a gradient or an asymmetry that the structure's symmetry forbids. Where it makes a site's atoms differ, the largest is given. An NQR line leaves out the hyperfine field of that order, which would split it.", "The remaining notes are on the crystal's structure and ground state.", "r²SCAN can give a metal moments that are too large, or that the real one lacks, and can choose the wrong order."], "caution": "Some of these results are doubtful; see the notes after them.", "values": {"sites": {"V1": {"Vzz_1e21_V_per_m2": -1.38, "asymmetry": 0.85, "isotope": "51V", "quadrupole_coupling_size_MHz": 1.74, "highest_NQR_line_MHz": 0.344}, "V2": {"Vzz_1e21_V_per_m2": -1.71, "asymmetry": 0.53, "isotope": "51V", "quadrupole_coupling_size_MHz": 2.15, "highest_NQR_line_MHz": 0.448}, "V3": {"Vzz_1e21_V_per_m2": 1.08, "asymmetry": 0.43, "isotope": "51V", "quadrupole_coupling_size_MHz": 1.35, "highest_NQR_line_MHz": 0.285}, "Rh1": {"Vzz_1e21_V_per_m2": 4.67, "asymmetry": 0.66}, "Rh2": {"Vzz_1e21_V_per_m2": 3.62, "asymmetry": 0.0}, "Ir": {"Vzz_1e21_V_per_m2": 4.05, "asymmetry": 0.17, "Vzz_axis": "at 58° to its shortest bond (to V)", "isotope": "191Ir", "quadrupole_coupling_size_MHz": 80.0, "highest_NQR_line_MHz": 40.2}}}, "structure": {"cell": {"a": 3.99, "b": 11.531, "c": 7.102}, "sites": [["V", "4b", 0.25, 0.0699, 0], ["V", "4b", 0.25, 0.0993, 0.4996], ["V", "4b", 0.25, 0.7218, 0.4987], ["Rh", "4b", 0.25, 0.2488, 0.7493], ["Rh", "4b", 0.25, 0.5834, 0.2184], ["Ir", "4b", 0.25, 0.5846, 0.7814]], "relaxed_in": "r²SCAN", "starting_structure": "a calculated one from the Alexandria database"}, "ground_state": {"method": "r²SCAN", "program": "dft", "energy_above_hull_meV_per_atom": 27, "magnetic_order": "ferrimagnetic"}, "notes_on_the_results": {"notes": ["By Löwdin's projections in the DFT code, Ir's d orbitals hold 7.93 electrons, and dxy + dx²−y² − (dxz + dyz)/2 − dz² is +0.03, with z along the axis of Vzz. These counts move charge from anions to cations, so they compare only between sites with like neighbours, and to about 0.03 electron. A positive imbalance makes Vzz more positive, but uneven p orbitals, which aren't counted, often outweigh it.", "The gradient at Ir is less sure than the known error says.", "At V1, V2, V3, Rh1 and Rh2, a coarser mesh of k-points may change the gradient by up to a quarter, or by 0.04 × 10²¹ V/m² where it is small.", "Where the asymmetry is near 1, Vzz's sign and axis say little.", "The remaining notes are on the crystal's structure and ground state.", "The crystal's relaxation began in space group Imma with 12 atoms in the primitive cell, and didn't keep that symmetry.", "Against the structure on which the magnetic orders were first compared, the lowest one's relaxation strains the crystal by up to 2.9% and shifts atoms by up to 0.33 Å."]}, "run_times": {"this_property": ["r²SCAN single point with electric field gradients (12 atoms, 1,152 k-points, spin-polarised): 2.1 min on 16 vCPUs (Intel Xeon).", "r²SCAN single point with electric field gradients on a coarser k-mesh as a check (12 atoms, 540 k-points, spin-polarised): 2.3 min on 4 vCPUs (Intel Xeon).", "r²SCAN single point (12 atoms, 640 k-points, spin-polarised): 94 s on 16 vCPUs (AMD EPYC).", "Together these used 68 vCPU-minutes."]}}